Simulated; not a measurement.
{"formula": "Mg7NiO8", "space_group": "P4/mmm", "property": "surface energy and band edges", "of": {"face": "(0 0 1)", "terminations": ["Mg2O2, with MgNiO2 at 2.09 Å beneath it as cut", "Mg2O2, with Mg2O2 at 2.10 Å and MgNiO2 at 4.20 Å beneath it as cut"]}, "method": {"name": "r²SCAN+U (U = 2.4 eV on Ni) on a slab, with HSE06 for the band edges that are marked so", "program": "dft", "known_error": "Magnets with a gap are untested, and on ten faces of other crystals ionisation energies were on average 0.8 eV too low in r²SCAN and 0.4 eV off in HSE06, and up to 1.7 and 1.1 too low. No slab in those tests had a U."}, "notes": ["The slab was started in the crystal's magnetic order, and no other was tried at the face.", "The band edges are the crystal's own, and leave out the face's states in the gap, which either side may hold.", "The moments are sizes, for each element's outermost atoms, however deep those lie. Each is within a sphere whose radius is about 0.4 of its atom's shortest bond, so a change in that bond at the face changes the value by that alone.", "The cut breaks 22.6 Mg–O (2.09 to 2.11 Å) bonds per nm², for the two new faces together.", "The slab's two sides differ, so its energy and stress are their means, and any pair of numbers is in the order of the terminations.", "With a U, the d or f electrons at a face may have several states, and no other was sought.", "The slab is bare and stoichiometric. A learned potential (PET-OMat) chose its cut and starting positions, from which r²SCAN+U relaxed it, with its middle held. A reconstruction may have been missed.", "The remaining notes are on the crystal's structure and ground state.", "In our tests on oxides of divalent Mn or Ni, the gap in r²SCAN with a U was mostly too narrow, by up to 1.8 eV.", "r²SCAN+U can choose the wrong magnetic order, or give one to a crystal that really has none."], "caution": "Some of these results are doubtful; see the notes after them.", "structure": {"cell": {"a": 4.203, "c": 8.399}, "sites": [["Mg", "1a", 0, 0, 0], ["Mg", "1b", 0, 0, 0.5], ["Mg", "1c", 0.5, 0.5, 0], ["Mg", "4i", 0, 0.5, 0.2513], ["Ni", "1d", 0.5, 0.5, 0.5], ["O", "2e", 0, 0.5, 0.5], ["O", "2f", 0, 0.5, 0], ["O", "2g", 0, 0, 0.2508], ["O", "2h", 0.5, 0.5, 0.2491]], "relaxed_in": "r²SCAN+U (U = 2.4 eV on Ni)", "starting_structure": "a calculated one, made by putting other elements into a structure from the Materials Project or the Crystallography Open Database and relaxing it with the learned potential PET-OMat", "slab": {"atoms": 96, "thickness_A": 25.2, "surface_cell": {"a": 5.94, "b": 5.94, "gamma": 90.0}}}, "values": {"mean_surface_energy_J_per_m2": 1.07, "ionisation_energy_eV": [5.07, 5.05], "electron_affinity_eV": [0.98, 0.97], "ionisation_energy_hse06_eV": [5.68, 5.67], "electron_affinity_hse06_eV": [0.36, 0.35], "empty_surface_states_below_conduction_bottom_eV": 0.17, "mean_tensile_surface_stress_averaged_over_directions_N_per_m": 3.4, "outer_atoms_move_out_from_slab_middle_A": [{"O": 0.02, "Mg": -0.03}, {"Mg": -0.02, "O": 0.02}], "moment_within_spheres_of_topmost_atoms_μB": [{"Ni": 1.65}, {"Ni": 1.66}], "their_moment_within_spheres_in_the_crystal_μB": [{"Ni": 1.66}, {"Ni": 1.66}]}, "ground_state": {"method": "r²SCAN+U", "program": "dft", "energy_above_hull_meV_per_atom": 1, "magnetic_order": "antiferromagnetic"}, "notes_on_the_results": {"notes": ["The lowest of the face's empty states lies only 1.14 eV under the lower of the two vacuum levels. If it's on that side, it may reach well outside the face.", "Another cut of this face gives 1.14 J/m², as the mean of its two sides."]}, "run_times": {"this_property": ["The learned potential PET-OMat, first guess at the structure, which DFT may not use (32 atoms): 8 s on 4 vCPUs (AMD EPYC).", "The learned potential PET-OMat, screening and relaxations of candidate slabs, 5 runs: from 12 s (at most 96 atoms) to 4.0 min (at most 200 atoms, 7 faces) on 16 vCPUs (AMD EPYC), summing to 7.3 min.", "r²SCAN+U single point, 15 runs (spin-polarised): from 11 s (32 atoms, 108 k-points) to 4.0 min (160 atoms, 9 k-points, cell with vacuum) on 16 vCPUs, summing to 19 min.", "r²SCAN+U single point, 4 runs (spin-polarised): from 11 s (32 atoms, 48 k-points) to 59 s (64 atoms, 16 k-points, cell with vacuum) on 4 vCPUs, summing to 2.2 min.", "r²SCAN+U single point, 4 runs (256 atoms, 9 k-points, spin-polarised, cell with vacuum): 4.8 to 7.1 min each on 32 vCPUs (AMD EPYC), summing to 24 min.", "r²SCAN+U relaxation in a fixed cell (64 atoms, 9 k-points, spin-polarised, cell with vacuum, 4 steps): 31 s on 4 vCPUs (AMD EPYC 9R45).", "r²SCAN+U relaxation in a fixed cell, 8 runs (spin-polarised, cell with vacuum): from 26 s (96 atoms, 9 k-points, 4 steps) to 3.4 min (256 atoms, 2 k-points, 4 steps) on 16 vCPUs (AMD EPYC), summing to 13 min.", "r²SCAN+U relaxation in a fixed cell (64 atoms, 9 k-points, spin-polarised, cell with vacuum, 4 steps): 5 s on one H100 GPU.", "r²SCAN+U single point with band energies, 3 runs (spin-polarised, cell with vacuum): from 80 s (96 atoms, 16 k-points, bands at 17 k-points) to 3.6 min (160 atoms, 9 k-points, bands at 16 k-points) on 16 vCPUs (AMD EPYC), summing to 6.7 min.", "r²SCAN+U single point with band energies (32 atoms, 32 k-points, bands at 1 k-point, spin-polarised): 16 s on 4 vCPUs (AMD EPYC).", "r²SCAN+U single point with band energies, 2 runs (256 atoms, 9 k-points, bands at 15 k-points, spin-polarised, cell with vacuum): 15 to 16 min each on 32 vCPUs (AMD EPYC).", "HSE06 single point with band energies (32 atoms, 32 k-points, bands at 2 k-points, spin-polarised): 47 s on 16 vCPUs (AMD EPYC).", "HSE06 single point, 2 runs (64 atoms, 9 k-points, spin-polarised, cell with vacuum): 43 to 45 min each on 16 vCPUs (AMD EPYC).", "HSE06 single point, 3 runs (spin-polarised, cell with vacuum): from 52 min (96 atoms, 4 k-points) to 5.4 h (160 atoms, 2 k-points) on 32 vCPUs, summing to 11 h.", "Together these used 424 vCPU-hours and 5 s of an H100.", "These runs were for 5 cuts of its faces together."]}}